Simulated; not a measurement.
{"formula": "Ba2YInSe5", "space_group": "Cmc2_1", "property": "relaxed structure and ground state", "method": {"name": "PBEsol", "program": "dft", "in_general": "The crystal is relaxed with density functional theory in a plane-wave PAW code, using PBEsol, a GGA functional, with spin. DFT starts from a learned potential's guess (PET-MAD or PET-OMat) where that lies near the starting structure, and from the starting structure too where the guess goes far. A few collinear magnetic orders are tried wherever a moment survives, and the relaxation keeps the starting symmetry unless such an order lowers it. All this is at 0 K, for perfectly ordered crystals, without zero-point energy, spin–orbit coupling, a Hubbard U or long-range dispersion forces."}, "structure": {"cell": {"a": 4.24, "b": 18.629, "c": 13.156}, "sites": [["Ba", "4a", 0, 0.1176, 0], ["Ba", "4a", 0, 0.1325, 0.3689], ["Y", "4a", 0, 0.2108, 0.6657], ["In", "4a", 0, 0.4491, 0.2437], ["Se", "4a", 0, 0.0504, 0.6274], ["Se", "4a", 0, 0.2911, 0.0247], ["Se", "4a", 0, 0.3126, 0.315], ["Se", "4a", 0, 0.3576, 0.6819], ["Se", "4a", 0, 0.4945, 0.9185]], "relaxed_in": "PBEsol", "starting_structure": "a measured one from the Crystallography Open Database", "before_relaxation": {"space_group": "Cmc2_1", "cell": {"a": 4.252, "b": 18.74, "c": 13.271}, "sites": [["Ba", "4a", 0, 0.1171, 0], ["Ba", "4a", 0, 0.1325, 0.3682], ["Y", "4a", 0, 0.211, 0.6635], ["In", "4a", 0, 0.4481, 0.2447], ["Se", "4a", 0, 0.0502, 0.6319], ["Se", "4a", 0, 0.291, 0.0235], ["Se", "4a", 0, 0.313, 0.3119], ["Se", "4a", 0, 0.357, 0.6816], ["Se", "4a", 0, 0.4951, 0.9156]]}}, "values": {"volume_Å3_per_atom": 28.86, "density_g_per_cm3": 5.58, "formation_energy_eV_per_atom": -1.657, "band_gap_eV": 1.08, "least_direct_gap_eV": 1.08, "magnetic_order": "none"}, "measured": ["Measured at 153 K: a = 4.252 Å, b = 18.740 Å and c = 13.271 Å (Yin et al., Inorganic Chemistry, 2012; COD 4329518). The relaxed volume is 1.7% smaller. In the measured cell, the relaxed fractional coordinates put every atom within 0.07 Å of its measured place."], "notes_on_the_results": {"notes": ["Relaxed Ba₂YInSe₅: space group Cmc2_1, 18 atoms in the primitive cell, 28.86 Å³ per atom, 5.58 g/cm³", "Neighbours: Ba1 and Ba2 have 8 Se at 3.23 to 3.73 Å. Y has 6 Se at 2.74 to 3.03 Å [YSe₆ octahedron, uneven bonds, angles 83 to 98°]. In has 4 Se (1 at 2.53, 2 at 2.61 and 1 at 2.71 Å) [InSe₄, with angles of 94, 102, 108 and 122°]. Se1 has 2 In at 2.61 Å (108° apart), 1 Y at 3.03 Å and 2 Ba at 3.55 and 3.73 Å. Se2 has 2 Y at 2.82 Å (98° apart) and 3 Ba (1 at 3.25 and 2 at 3.27 Å). Se3 has 1 In at 2.71 Å, 2 Y at 2.92 Å and 3 Ba (1 at 3.43 and 2 at 3.48 Å). Se4 has 1 Y at 2.74 Å and 4 Ba (2 at 3.23 and 2 at 3.25 Å). Se5 has 1 In at 2.53 Å and 4 Ba (2 at 3.24 and 2 at 3.30 Å). The shortest Y–In distance is 3.80 Å.", "Formation energy: −1.657 eV per atom, from bcc Ba (space group Im-3m), hcp Y (space group P6_3/mmc), tetragonal In (space group I4/mmm) and trigonal Se (space group P3_121).", "Magnetism: no moments survive from a start with parallel spins.", "Band gap (PBEsol): 1.08 eV, direct, at Γ."]}, "run_times": {"this_calculation": ["PBEsol single point, 2 runs (18 atoms): 42 s (80 k-points) and 46 s (20 k-points, spin-polarised) on 4 vCPUs (AMD EPYC).", "PBEsol relaxation (18 atoms, 20 k-points, 8 steps): 47 s on 4 vCPUs (AMD EPYC).", "PBEsol single point with band energies (18 atoms, 20 k-points, bands at 48 k-points): 22 s on 16 vCPUs (Intel Xeon).", "PBEsol single point with band energies, 3 runs (18 atoms, 20 k-points): from 18 s (bands at 4 k-points) to 31 s (bands at 8 k-points) on 4 vCPUs (AMD EPYC), summing to 71 s.", "Together these used 20 vCPU-minutes."]}}